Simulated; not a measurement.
{"formula": "BaGeSb", "space_group": "P-6m2", "property": "Bader charges", "method": {"name": "r²SCAN+rVV10, with Bader's analysis of the density", "program": "our DFT code", "known_error": "In our tests on over 100 crystals, our DFT code's and VASP's mean charges of an element differed by 0.01 e in the median, and by about 0.3 e at most, in perchlorates, where our DFT code's match a calculation with all the electrons."}, "notes": ["A Bader charge is not an oxidation state: in a salt it's usually smaller, and in an alloy it also counts how the atoms share the space.", "Our own script averages the atoms' charges, and gives any maximum of the density on a bond between two like atoms of a non-metal or metalloid to those atoms.", "Electrons between the atoms, as in an electride, count as an atom's unless the density has a maximum there.", "The values leave out spin–orbit coupling."], "structure": {"cell": {"a": 4.859, "c": 4.785}, "sites": [["Ba", "1a", 0, 0, 0], ["Ge", "1d", "1/3", "2/3", 0.5], ["Sb", "1f", "2/3", "1/3", 0.5]], "relaxed_in": "r²SCAN+rVV10", "starting_structure": "a calculated one from the Alexandria database"}, "values": {"mean_charges_e": {"Ba": 1.29, "Ge": -0.58, "Sb": -0.71}, "mean_basin_volumes_Å3": {"Ba": 29.3, "Ge": 30.8, "Sb": 37.7}}, "ground_state": {"method": "r²SCAN+rVV10", "program": "our DFT code", "energy_above_hull_meV_per_atom": 137, "magnetic_order": "none"}, "run_times": {"this_property": ["Our DFT code, r²SCAN+rVV10 single point with Bader charges (3 atoms, 14×14×14 k-mesh): 26 s on 4 vCPUs (Intel Xeon)."]}}